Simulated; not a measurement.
{"formula": "SiC", "space_group": "R3m", "property": "relaxed structure and formation energy", "method": {"name": "r²SCAN", "program": "dft", "known_error": "On alloys and other crystals with few anions or none in our tests, it missed measured formation enthalpies by 0.05 eV per atom and volumes by 1.5% on average. Its competing phases and elements may have used any of our builds. Put on one zero, their energies agreed within 0.13 meV per atom in nine of ten, but about one magnetic run in fifty ended in another state."}, "notes": ["A learned potential took the relaxation's first steps, and DFT finished it. No distortion of lower symmetry was looked for, except any that an order of spins or orbitals brings, so the crystal may be unstable against one.", "The hull is built from a list of measured and predicted phases of these elements, in the same method. Most of those were relaxed by a learned potential and then loosely by DFT, which in a few left the potential's cell as it was.", "A label such as Si1 counts that element's sites, in the structure's order.", "A crystal with this formula and space group has been made, but this one began from another, predicted structure, and needn't have the same arrangement of atoms.", "The formation energy is relative to diamond Si and graphite.", "The list of phases keeps few compounds that are far from stable, so others may well be bound, and the lowest mixture would then be lower.", "The gap in r²SCAN is typically 20 to 30% too narrow, by our tests."], "structure": {"cell": {"a": 3.078, "c": 211.502}, "sites": [["Si", "3a", 0, 0, 0], ["Si", "3a", 0, 0, 0.0238], ["Si", "3a", 0, 0, 0.0476], ["Si", "3a", 0, 0, 0.0952], ["Si", "3a", 0, 0, 0.1191], ["Si", "3a", 0, 0, 0.1667], ["Si", "3a", 0, 0, 0.1905], ["Si", "3a", 0, 0, 0.2381], ["Si", "3a", 0, 0, 0.2619], ["Si", "3a", 0, 0, 0.3095], ["Si", "3a", 0, 0, 0.3452], ["Si", "3a", 0, 0, 0.3929], ["Si", "3a", 0, 0, 0.4167], ["Si", "3a", 0, 0, 0.4643], ["Si", "3a", 0, 0, 0.4881], ["Si", "3a", 0, 0, 0.5357], ["Si", "3a", 0, 0, 0.5595], ["Si", "3a", 0, 0, 0.6071], ["Si", "3a", 0, 0, 0.631], ["Si", "3a", 0, 0, 0.6548], ["Si", "3a", 0, 0, 0.7024], ["Si", "3a", 0, 0, 0.7381], ["Si", "3a", 0, 0, 0.7738], ["Si", "3a", 0, 0, 0.8095], ["Si", "3a", 0, 0, 0.8452], ["Si", "3a", 0, 0, 0.881], ["Si", "3a", 0, 0, 0.9167], ["Si", "3a", 0, 0, 0.9524], ["C", "3a", 0, 0, 0.0089], ["C", "3a", 0, 0, 0.0327], ["C", "3a", 0, 0, 0.0566], ["C", "3a", 0, 0, 0.1042], ["C", "3a", 0, 0, 0.128], ["C", "3a", 0, 0, 0.1756], ["C", "3a", 0, 0, 0.1994], ["C", "3a", 0, 0, 0.247], ["C", "3a", 0, 0, 0.2708], ["C", "3a", 0, 0, 0.3185], ["C", "3a", 0, 0, 0.3542], ["C", "3a", 0, 0, 0.4018], ["C", "3a", 0, 0, 0.4256], ["C", "3a", 0, 0, 0.4732], ["C", "3a", 0, 0, 0.497], ["C", "3a", 0, 0, 0.5446], ["C", "3a", 0, 0, 0.5685], ["C", "3a", 0, 0, 0.6161], ["C", "3a", 0, 0, 0.6399], ["C", "3a", 0, 0, 0.6637], ["C", "3a", 0, 0, 0.7114], ["C", "3a", 0, 0, 0.7471], ["C", "3a", 0, 0, 0.7828], ["C", "3a", 0, 0, 0.8185], ["C", "3a", 0, 0, 0.8542], ["C", "3a", 0, 0, 0.8899], ["C", "3a", 0, 0, 0.9256], ["C", "3a", 0, 0, 0.9613]], "relaxed_in": "r²SCAN", "before_relaxation": {"source": "a calculated one from the Materials Project", "space_group": "R3m", "cell": {"a": 3.098, "c": 212.193}, "sites": [["Si", "3a", 0, 0, 0], ["Si", "3a", 0, 0, 0.0238], ["Si", "3a", 0, 0, 0.0475], ["Si", "3a", 0, 0, 0.0952], ["Si", "3a", 0, 0, 0.1191], ["Si", "3a", 0, 0, 0.1667], ["Si", "3a", 0, 0, 0.1905], ["Si", "3a", 0, 0, 0.2382], ["Si", "3a", 0, 0, 0.262], ["Si", "3a", 0, 0, 0.3096], ["Si", "3a", 0, 0, 0.3452], ["Si", "3a", 0, 0, 0.3927], ["Si", "3a", 0, 0, 0.4166], ["Si", "3a", 0, 0, 0.4643], ["Si", "3a", 0, 0, 0.4881], ["Si", "3a", 0, 0, 0.5357], ["Si", "3a", 0, 0, 0.5596], ["Si", "3a", 0, 0, 0.6072], ["Si", "3a", 0, 0, 0.631], ["Si", "3a", 0, 0, 0.6548], ["Si", "3a", 0, 0, 0.7023], ["Si", "3a", 0, 0, 0.738], ["Si", "3a", 0, 0, 0.7738], ["Si", "3a", 0, 0, 0.8096], ["Si", "3a", 0, 0, 0.8452], ["Si", "3a", 0, 0, 0.881], ["Si", "3a", 0, 0, 0.9167], ["Si", "3a", 0, 0, 0.9525], ["C", "3a", 0, 0, 0.0089], ["C", "3a", 0, 0, 0.0327], ["C", "3a", 0, 0, 0.0564], ["C", "3a", 0, 0, 0.1041], ["C", "3a", 0, 0, 0.128], ["C", "3a", 0, 0, 0.1756], ["C", "3a", 0, 0, 0.1994], ["C", "3a", 0, 0, 0.2471], ["C", "3a", 0, 0, 0.2709], ["C", "3a", 0, 0, 0.3185], ["C", "3a", 0, 0, 0.3542], ["C", "3a", 0, 0, 0.4017], ["C", "3a", 0, 0, 0.4256], ["C", "3a", 0, 0, 0.4733], ["C", "3a", 0, 0, 0.4971], ["C", "3a", 0, 0, 0.5447], ["C", "3a", 0, 0, 0.5685], ["C", "3a", 0, 0, 0.6162], ["C", "3a", 0, 0, 0.64], ["C", "3a", 0, 0, 0.6637], ["C", "3a", 0, 0, 0.7112], ["C", "3a", 0, 0, 0.747], ["C", "3a", 0, 0, 0.7828], ["C", "3a", 0, 0, 0.8186], ["C", "3a", 0, 0, 0.8542], ["C", "3a", 0, 0, 0.89], ["C", "3a", 0, 0, 0.9257], ["C", "3a", 0, 0, 0.9614]]}}, "values": {"formation_energy_eV_per_atom": -0.3, "energy_above_hull_meV_per_atom": 0, "cohesive_energy_eV_per_atom": 6.44, "band_gap_eV": 2.34, "gap_is_direct": false, "least_direct_gap_eV": 3.5, "density_g_per_cm3": 3.22, "volume_Å3_per_atom": 10.33, "magnetic_order": "none", "dimensions_of_bonding": 3, "is_polar": true, "nearest_neighbours_Å": {"Si–C": 1.88}, "neighbours": {"Si1, Si2, Si3, Si4, Si5, Si6, Si7, Si8, Si9, Si10, Si11, Si12, Si13, Si14, Si15, Si16, Si17, Si18, Si19, Si20, Si21, Si22, Si23, Si24, Si25, Si26, Si27 and Si28": "4 C at 1.88 to 1.89 Å [SiC₄ tetrahedron]", "C1, C2, C3, C4, C5, C6, C7, C8, C9, C10, C11, C12, C13, C14, C15, C16, C17, C18, C19, C20, C21, C22, C23, C24, C25, C26, C27 and C28": "4 Si at 1.88 to 1.89 Å"}, "shortest_distances_of_other_pairs_Å": {"Si–Si": 3.08}, "lowest_mixture_of_other_formulas": [{"formula": "C", "share_of_atoms": 0.5}, {"formula": "Si", "share_of_atoms": 0.5}], "energy_above_that_mixture_meV_per_atom": -300}, "measured": ["Measured on SiC (phase not stated): band gap 2.3 eV (298 K, one of two polymorphs).", "Measured on SiC (4H, P63mc): band gap 3.26 eV (300 K).", "Measured on SiC (hexagonal, P63mc): band gap 2.86 eV (single crystal).", "Measured on SiC (phase not stated): cohesive energy 6.34 eV per atom.", "Measured on SiC (phase not stated): cohesive energy 1180 kJ/mol.", "Measured on SiC (phase not stated): cohesive energy 1250 kJ/mol.", "Measured: density 3.21 g/cm³ (84R).", "Measured on SiC (phase not stated): formation enthalpy -15 kcal/mol (298 K).", "Measured on SiC (phase not stated): formation enthalpy -65.3 kJ/mol (298 K, marked uncertain).", "Measured on SiC (β, cubic, F-43m): formation enthalpy -65.3 kJ/mol, or -0.338 eV/atom (298 K).", "Measured on SiC (cubic, F-43m): smallest direct gap 6.0 eV (300 K).", "Measured on SiC (3C, F-43m): smallest direct gap 6.0 eV (298 K).", "Measured: volume 10.34 Å³/atom (diffraction).", "Measured: volume 10.35 Å³/atom (diffraction).", "Measured: volume 10.36 Å³/atom (diffraction)."], "notes_on_the_results": {"notes": ["Through its 4 C, each Si shares corners with 12 Si (Si–C–Si 109 to 110°).", "Another structure of this formula, a measured one (COD 9010158) in space group P6_3mc, is level with the crystal, and has nearly the same volume.", "No moments survive from a start with parallel spins.", "The band gap is indirect, from Γ to the zone-boundary point k = (0.5, 0, 0.5). The least direct gap lies at the zone-boundary point k = (0, 0.5, 1). Here k is in the reciprocal axes of the conventional cell."]}, "run_times": {"relaxation_and_ground_state": ["The learned potential PET-MAD, first guess at the structure, which DFT may not use (56 atoms): 21 s on 4 vCPUs (AMD EPYC).", "r²SCAN single point, 2 runs (56 atoms): 18 s (64 k-points, spin-polarised) and 24 s (169 k-points) on 16 vCPUs.", "r²SCAN relaxation (56 atoms, 64 k-points, 4 steps): 16 s on 16 vCPUs (Intel Xeon).", "r²SCAN single point with band energies, 2 runs (56 atoms, 64 k-points): 23 s (bands at 28 k-points) and 34 s (bands at 30 k-points) on 16 vCPUs (Intel Xeon).", "Together these used 32 vCPU-minutes."]}}